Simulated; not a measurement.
{"formula": "ScAlO3", "space_group": "Pnma", "property": "the elastic constants, and the bulk, shear and Young's moduli, in a hybrid", "method": {"name": "small strains in a hybrid, starting from the crystal as relaxed in r²SCANh", "program": "dft", "run_in": "r²SCANh", "as_run": ["The DFT code strained the relaxed crystal in r²SCANh. Its stresses are corrected for a coarse k-mesh by runs of r²SCAN."], "in_general": "The crystal is strained slightly along each independent direction, in the hybrid that relaxed it and its own magnetic order. Each cell's atoms are relaxed on a coarse k-mesh, and r²SCAN's change of stress on a fine one corrects for that, except in a magnetic or correlated insulator, or where a strain nearly closes r²SCAN's gap. The moduli are Hill's means at 0 K. The DFT code relaxes the crystal and each strained cell's atoms, and gives the stresses. Our own scripts combine them and fit the constants."}, "notes": ["The DFT code strained the relaxed crystal in r²SCANh. Its stresses are corrected for a coarse k-mesh by runs of r²SCAN."], "structure": {"cell": {"a": 5.212, "b": 7.193, "c": 4.917}, "sites": [["Sc", "4c", 0.0697, 0.25, 0.4783], ["Al", "4a", 0, 0, 0], ["O", "4c", 0.4553, 0.25, 0.6207], ["O", "8d", 0.1947, 0.5616, 0.6915]], "relaxed_in": "r²SCANh", "starting_structure": "a measured one from the Crystallography Open Database"}, "values": {"bulk_modulus_in_GPa": 234, "shear_modulus_in_GPa": 135, "Young's_modulus_in_GPa": 341}, "notes_on_the_results": {"notes": ["Elastic constants in GPa (atoms relaxed under strains of about 1%, x along a and y in the plane of a and b): C₁₁ = 473, C₁₂ = 163, C₁₃ = 143, C₂₂ = 333, C₂₃ = 144, C₃₃ = 424, C₄₄ = 130, C₅₅ = 124, C₆₆ = 173.", "A polycrystal, by Hill's mean: bulk modulus 234 GPa, shear modulus 135 GPa, Young's modulus 341 GPa, Poisson's ratio 0.26.", "Held at the hybrid's lattice and not its own, and with its atoms relaxed, r²SCAN gives a bulk modulus of 235 GPa and a shear modulus of 134 GPa."]}, "run_times": {"this_calculation": ["r²SCAN relaxation in a fixed cell for the elastic constants, 7 runs (20 atoms, 96 k-points, 5 steps): 17 to 36 s each on 16 vCPUs, summing to 2.8 min.", "r²SCANh relaxation in a fixed cell for the elastic constants, 6 runs (20 atoms, 24 k-points): from 70 s to 2.0 min (both of those: 4 steps) on 16 vCPUs, summing to 8.8 min.", "r²SCAN single point for the elastic constants, 12 runs (20 atoms): from 4 s (24 k-points) to 9 s (96 k-points) on 4 vCPUs, summing to 71 s.", "Together these used 3.2 vCPU-hours."]}}